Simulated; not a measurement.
{"formula": "V0.5Nb0.5Pt2", "space_group": "Immm", "property": "random alloy", "of": {"alloy": "V1-xNbxPt2", "x": 0.5}, "method": {"name": "r²SCAN on a special quasirandom cell of 60 atoms, at 0 K and without the entropy of mixing", "program": "The DFT code, and icet 4.0 for the arrangement", "known_error": "We have no test on such alloys, and in our tests on eight alloys of two metals, the mixing energy missed the measured or fitted one by 17 meV per atom on average, and by 48 in Cu–Au."}, "notes": ["In our tests on metals, r²SCAN made strong magnets' moments 14% too large on average, and gave moments to many that have no magnetic order, which can also shift a mixing energy.", "The distances are means over each shared site's 12 nearest atoms.", "The formation energy is relative to bcc Nb, bcc V and fcc Pt.", "Our list of phases has no other structure of this formula, so none was compared."], "values": {"mixing_energy_meV_per_atom": 8.1, "interaction_parameter_eV_per_shared_site": 0.097, "formation_energy_eV_per_atom": -0.685, "net_spin_moment_μB_per_atom": 0.0, "mean_sizes_of_spin_moments_in_atomic_spheres_μB": {"V": 0.97}, "density_g_per_cm3": 16.83, "volume_Å3_per_atom": 15.2, "volume_above_vegards_law_percent": 0.1, "mean_nearest_neighbour_distances_Å": {"V–V": 2.64, "V–Nb": 2.78, "V–Pt": 2.77, "Nb–Nb": 2.92, "Nb–Pt": 2.78}}, "structure": {"cell": {"a": 2.779, "b": 3.886, "c": 8.444}, "sites": [[{"V": 0.5, "Nb": 0.5}, "2a", 0, 0, 0], ["Pt", "4i", 0, 0, 0.3373]], "relaxed_in": "r²SCAN", "starting_structure": "one between the relaxed VPt2 and NbPt2, both begun in the structure of VPt2, which is a measured one from the Crystallography Open Database"}, "ground_state": {"method": "r²SCAN", "program": "dft", "energy_above_hull_meV_per_atom": 24}, "notes_on_the_results": {"notes": ["Among measured and predicted phases the hull is of NbPt3 (Pmmn) and VPt (Pmma), and lies 16 meV per atom below the end members in this structure, from which the mixing energy is taken.", "The mixing energy takes the end members on the cell's own k-points, and would be 8.3 meV per atom with them on their usual meshes. In our tests on small cells of metals, the k-points left errors of up to 4 meV per atom in the mixing energy.", "The cell's spins were started in the antiferromagnetic order that was found for VPt2. No other start was tried, so a lower state may exist, and a real alloy's spins may be disordered. The mixing energy is taken from each end member's own lowest state, which for NbPt2 has no moments.", "The structure is the supercell's average, in VPt2's symmetry, and the atoms lie up to 0.08 Å from its sites. A learned potential took the relaxation's first steps, and DFT finished it."]}, "run_times": {"this_property": ["r²SCAN single point, 26 runs: from 2 s (3 atoms, 648 k-points, light settings) to 3.8 min (6 atoms, 480 k-points, spin-polarised, light settings) on 4 vCPUs, summing to 15 min.", "r²SCAN single point, 2 runs (6 atoms, spin-polarised): 47 s (972 k-points) and 1.7 min (1,200 k-points) on 16 vCPUs (AMD EPYC).", "r²SCAN single point (60 atoms, 120 k-points, spin-polarised): 65 min on 32 vCPUs (AMD EPYC).", "r²SCAN relaxation, 5 runs (3 atoms, 960 k-points, 6 steps): from 17 s to 2.4 min (spin-polarised) on 4 vCPUs, summing to 6.7 min.", "r²SCAN relaxation, 9 runs: from 36 s (3 atoms, 4,608 k-points, 7 steps) to 2.1 h (60 atoms, 48 k-points, spin-polarised, 6 steps) on 16 vCPUs, summing to 2.4 h.", "r²SCAN relaxation, with its SCF unconverged, 2 runs (6 atoms, 432 k-points, spin-polarised): 61 to 62 s each on 16 vCPUs (AMD EPYC).", "r²SCAN single point with band energies (6 atoms, 972 k-points, bands at 654 k-points, spin-polarised): 27 s on 16 vCPUs (AMD EPYC).", "r²SCAN single point with band energies (3 atoms, 960 k-points, bands at 645 k-points): 11 s on 4 vCPUs (AMD EPYC).", "r²SCAN single point with density of states (6 atoms, 6×6×6 k-mesh, 12×12×12 k-mesh for the density of states, spin-polarised): 12 s on 16 vCPUs (AMD EPYC).", "r²SCAN+SOC single point with density of states (6 atoms, 6×6×6 k-mesh, 12×12×12 k-mesh for the density of states): 60 s on 16 vCPUs (AMD EPYC).", "The learned potential PET-MAD, first guess at the structure, which DFT may not use (3 atoms): 11 s on 4 vCPUs (AMD EPYC).", "The learned potential PET-OMat, relaxations of the shaken end members, with the choice of their supercell (60 atoms): 15 s on 4 vCPUs (AMD EPYC).", "icet and the learned potential PET-OMat, search for a special quasirandom structure, and its relaxation to start DFT from (60 atoms): 21 s on 4 vCPUs (AMD EPYC).", "Together these used 76 vCPU-hours.", "Of these, the runs added for a random alloy's supercell (methods run: r²SCAN, a learned potential) used 76 vCPU-hours.", "A calculation may also rest on runs that weren't added for it.", "Its runs, timed or not, include those on its pure end members."]}}